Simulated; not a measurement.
{"formula": "Tl2MnSnCl6", "space_group": "R-3", "property": "refractive index and optical absorption", "method": {"name": "r²SCAN+U+rVV10 by independent particles, moved to HSE06's gap, without excitons, local fields, phonons or spin–orbit coupling", "program": "dft", "known_error": "We have no test on magnets, and in our tests on 54 other crystals with direct gaps over 1.2 eV, it missed the refractive index measured below the gap by 3% on average."}, "notes": ["In a magnet one shift for all transitions is crude, and those within an ion's own shell, which colour many such crystals, are missing. If p, d or f levels of Tl form a band edge, spin–orbit coupling mixes them, which can brighten a weak or forbidden transition, though not one that parity forbids, and can shrink the spread between polarisations.", "Spin–orbit coupling, which is left out, narrows the band gap by an estimated 0.13 eV, and may move the onsets by as much.", "The onsets share the error of HSE06's gap. In our tests on 44 magnetic insulators of 3d metals, HSE06 missed the measured gap, mostly an edge of absorption, by 0.7 eV on average, and was usually too wide.", "The remaining notes are on the crystal's structure and ground state.", "In our tests on five chlorides and bromides, the gap in r²SCAN with a U was up to 1.5 eV too narrow.", "With spin–orbit coupling a gap in r²SCAN+U+rVV10 is usually too narrow, so it needn't be nearer the real one than the gap without.", "r²SCAN+U+rVV10 can choose the wrong magnetic order, or give one to a crystal that really has none."], "caution": "Some of these results are doubtful; see the notes after them.", "structure": {"cell": {"a": 7.49, "c": 17.22}, "sites": [["Tl", "6c", 0, 0, 0.2401], ["Mn", "3a", 0, 0, 0], ["Sn", "3b", 0, 0, 0.5], ["Cl", "18f", 0.0263, 0.437, 0.7499]], "relaxed_in": "r²SCAN+U+rVV10 (U = 1.7 eV on Mn)", "starting_structure": "a calculated one from the Alexandria database"}, "values": {"refractive_index_at_long_wavelengths": 2.06, "electronic_permittivity": 4.24, "refractive_index_at_589_nm": 2.14, "refractive_index_at_589_nm_by_polarisation": {"across c": 2.16, "along c": 2.1}, "birefringence_at_long_wavelengths": 0.052, "birefringence_at_589_nm": 0.055, "abbe_number": 17, "onset_of_direct_absorption_at_1_per_μm_eV": 3.74, "onset_above_band_gap_eV": 0.41, "onset_of_direct_absorption_at_10_per_μm_eV": 4.05, "direct_absorption_at_589_nm_per_μm": 0, "efficiency_of_an_ideal_solar_cell_0.5_μm_thick_by_direct_absorption_percent": 0.7}, "ground_state": {"method": "r²SCAN+U+rVV10", "program": "dft", "energy_above_hull_meV_per_atom": 42, "magnetic_order": "antiferromagnetic"}, "notes_on_the_results": {"notes": ["Every transition is moved up by 0.57 eV, which makes the least direct gap 3.43 eV, as in HSE06. The band gap in HSE06 is 3.32 eV, and without phonons nothing is absorbed between the two.", "The transition across r²SCAN+U+rVV10's least direct gap is forbidden or nearly so: its Kane energy 2|p|²/m is under 0.01 eV. The first transition at that point whose mean Kane energy is 1 eV or more lies 1.24 eV higher.", "Direct absorption that is under 1 per μm, but can still matter in a thick piece, begins at the least direct gap of 3.43 eV.", "Some polarisation reaches 1 per μm at 3.56 eV, and at 3.82 eV all of them do, a spread of 0.26 eV. By axis, it is first reached at 3.80 eV across c and 3.57 eV along c.", "Up to 10 eV, the mean ε₂, smoothed by 0.1 eV, has peaks of 2.9 at 4.5 eV and 7.1 at 6.9 eV.", "The order of its spins splits polarisations that the given structure makes alike, so the spread of the onsets is unsure, and the birefringence may owe something to that order."]}, "run_times": {"this_property": ["HSE06 single point with band energies (20 atoms, 18 k-points, bands at 6 k-points, spin-polarised): 39 s on 32 vCPUs (Intel Xeon).", "r²SCAN+U+rVV10 single point with independent-particle optics (20 atoms, 108 k-points, 206 bands, k·p interpolation between the k-points, spin-polarised): 2.6 min on 16 vCPUs (Intel Xeon).", "r²SCAN+U+rVV10 single point with independent-particle optics (20 atoms, 108 k-points, 1 k-point for the optics, 53 empty bands, spin-polarised): 65 s on 16 vCPUs (Intel Xeon).", "Together these used 80 vCPU-minutes."]}}